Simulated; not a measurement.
{"series": "X• + H₂ → X–H + H (X is the site's own atom), at the dangling bond that H127 leaves in a stack of SiO₂ on Si(110), and in stacks of the same bonding, by the channel's share of Ge", "what_changes": "the channel's share of Ge", "about": "These values are gathered from the members' own records, and the series may have further members that aren't given here. A pair of members is compared in the methods that have both. The methods disagree on it if two put it in opposite orders, each by more than any stated margin, and it's otherwise too close to tell if one is within that margin. Signs are counted likewise. A percentage is null where the mean size is within the margin. Agreement between methods doesn't show that they're right.", "quantities": [{"quantity": "the barrier from the start, in eV", "methods_and_checks": ["Plane-wave PAW DFT, with waves that fade out about a cutoff of 510 eV and end at 561, the one k-point (¼, ¼, ¼) and 0.01 eV of Gaussian smearing. A learned potential proposed each route, and r²SCAN and HSE06 each relaxed its ends and its elastic band, unless a member's note says otherwise. The other hybrids are single points on HSE06's path, and the other functionals on r²SCAN's. Each member has its own lowest route, so the partner atoms can differ, as well as what the series changes. A route has a start and an end. Each is this route's own local minimum, with the reactants or the products side by side, and their lowest form can lie well under it. A site alone was relaxed once from the clean stack's structure, with no search for lower forms. Against 10 measured activation energies of H₂'s reaction with dangling bonds and of the H's loss, with zero-point terms, HSE06 was 0.35 eV off on average (16% of their size). That missed our marks, but beat predicting no change between like cases. The others' mean misses were: HISS 0.36 eV (17%), r²SCAN 0.39 eV (18%). At the Si and Ge of a channel, its barriers counted from H₂ in the gas were on average 0.33 eV too low (21%), and its energies to free an H atom 0.48 eV too high (18%). Some of the measured barriers count from H₂ dissolved in the oxide, which could move that first error by 0.1 eV (6%) either way. Those are all in Si, SiGe, SiC or SiO₂, and no other material's, passivant's or step's energy was checked."], "members": [{"member": "0%: a dangling bond on Si, backed by three O, with Si", "note": "In r²SCAN another route's start, with the reactants placed otherwise, lies 0.15 eV under this one's, so the barrier from there is that much higher. In r²SCAN another route's end, with the products placed otherwise, lies 0.07 eV under this one's, so the barrier from there is that much higher.", "HSE06": 0.22, "HISS": 0.24, "LC-ωPBE": 0.27, "r²SCAN": 0.22, "r²SCAN+rVV10": 0.22, "RPBE": 0.28}, {"member": "25%: a dangling bond on Si, backed by three O, with Si₀.₇₅Ge₀.₂₅", "note": "In r²SCAN another route's start, with the reactants placed otherwise, lies 0.15 eV under this one's, so the barrier from there is that much higher. In r²SCAN another route's end, with the products placed otherwise, lies 0.07 eV under this one's, so the barrier from there is that much higher.", "HSE06": 0.22, "HISS": 0.24, "LC-ωPBE": 0.28, "r²SCAN": 0.22, "r²SCAN+rVV10": 0.23, "RPBE": 0.28}], "agreement": {"margin": 0.05, "all methods": {"on_each_member's_sign": {"agree": 2, "disagree": 0}, "on_each_pair's_order": {"agree": 0, "disagree": 0, "too_close_to_tell": 1}}, "HISS against HSE06": {"on_each_member's_sign": {"agree": 2, "disagree": 0}, "on_each_pair's_order": {"agree": 0, "disagree": 0, "too_close_to_tell": 1}, "mean_difference": 0.02, "mean_absolute_difference_as_percent_of_the_mean_size": 9.1, "mean_absolute_difference_in_changes_between_members_as_percent_of_their_mean_size": null}, "LC-ωPBE against HSE06": {"on_each_member's_sign": {"agree": 2, "disagree": 0}, "on_each_pair's_order": {"agree": 0, "disagree": 0, "too_close_to_tell": 1}, "mean_difference": 0.055, "mean_absolute_difference_as_percent_of_the_mean_size": 25.0, "mean_absolute_difference_in_changes_between_members_as_percent_of_their_mean_size": null}, "r²SCAN against HSE06": {"on_each_member's_sign": {"agree": 2, "disagree": 0}, "on_each_pair's_order": {"agree": 0, "disagree": 0, "too_close_to_tell": 1}, "mean_difference": 0.0, "mean_absolute_difference_as_percent_of_the_mean_size": 0.0, "mean_absolute_difference_in_changes_between_members_as_percent_of_their_mean_size": null}, "r²SCAN+rVV10 against HSE06": {"on_each_member's_sign": {"agree": 2, "disagree": 0}, "on_each_pair's_order": {"agree": 0, "disagree": 0, "too_close_to_tell": 1}, "mean_difference": 0.005, "mean_absolute_difference_as_percent_of_the_mean_size": 2.3, "mean_absolute_difference_in_changes_between_members_as_percent_of_their_mean_size": null}, "RPBE against HSE06": {"on_each_member's_sign": {"agree": 2, "disagree": 0}, "on_each_pair's_order": {"agree": 0, "disagree": 0, "too_close_to_tell": 1}, "mean_difference": 0.06, "mean_absolute_difference_as_percent_of_the_mean_size": 27.3, "mean_absolute_difference_in_changes_between_members_as_percent_of_their_mean_size": null}}}, {"quantity": "the reverse barrier, in eV", "methods_and_checks": ["Plane-wave PAW DFT, with waves that fade out about a cutoff of 510 eV and end at 561, the one k-point (¼, ¼, ¼) and 0.01 eV of Gaussian smearing. A learned potential proposed each route, and r²SCAN and HSE06 each relaxed its ends and its elastic band, unless a member's note says otherwise. The other hybrids are single points on HSE06's path, and the other functionals on r²SCAN's. Each member has its own lowest route, so the partner atoms can differ, as well as what the series changes. A route has a start and an end. Each is this route's own local minimum, with the reactants or the products side by side, and their lowest form can lie well under it. A site alone was relaxed once from the clean stack's structure, with no search for lower forms. Against 10 measured activation energies of H₂'s reaction with dangling bonds and of the H's loss, with zero-point terms, HSE06 was 0.35 eV off on average (16% of their size). That missed our marks, but beat predicting no change between like cases. The others' mean misses were: HISS 0.36 eV (17%), r²SCAN 0.39 eV (18%). At the Si and Ge of a channel, its barriers counted from H₂ in the gas were on average 0.33 eV too low (21%), and its energies to free an H atom 0.48 eV too high (18%). Some of the measured barriers count from H₂ dissolved in the oxide, which could move that first error by 0.1 eV (6%) either way. Those are all in Si, SiGe, SiC or SiO₂, and no other material's, passivant's or step's energy was checked."], "members": [{"member": "0%: a dangling bond on Si, backed by three O, with Si", "note": "In r²SCAN another route's start, with the reactants placed otherwise, lies 0.15 eV under this one's, so the barrier from there is that much higher. In r²SCAN another route's end, with the products placed otherwise, lies 0.07 eV under this one's, so the barrier from there is that much higher.", "HSE06": 0.07, "HISS": 0.15, "LC-ωPBE": 0.17, "r²SCAN": 0.05, "r²SCAN+rVV10": 0.05, "RPBE": 0.0}, {"member": "25%: a dangling bond on Si, backed by three O, with Si₀.₇₅Ge₀.₂₅", "note": "In r²SCAN another route's start, with the reactants placed otherwise, lies 0.15 eV under this one's, so the barrier from there is that much higher. In r²SCAN another route's end, with the products placed otherwise, lies 0.07 eV under this one's, so the barrier from there is that much higher.", "HSE06": 0.07, "HISS": 0.15, "LC-ωPBE": 0.17, "r²SCAN": 0.05, "r²SCAN+rVV10": 0.05, "RPBE": 0.0}], "agreement": {"margin": 0.05, "all methods": {"on_each_member's_sign": {"agree": 0, "disagree": 0, "too_close_to_tell": 2}, "on_each_pair's_order": {"agree": 0, "disagree": 0, "too_close_to_tell": 1}}, "HISS against HSE06": {"on_each_member's_sign": {"agree": 2, "disagree": 0}, "on_each_pair's_order": {"agree": 0, "disagree": 0, "too_close_to_tell": 1}, "mean_difference": 0.08, "mean_absolute_difference_as_percent_of_the_mean_size": 114.3, "mean_absolute_difference_in_changes_between_members_as_percent_of_their_mean_size": null}, "LC-ωPBE against HSE06": {"on_each_member's_sign": {"agree": 2, "disagree": 0}, "on_each_pair's_order": {"agree": 0, "disagree": 0, "too_close_to_tell": 1}, "mean_difference": 0.1, "mean_absolute_difference_as_percent_of_the_mean_size": 142.9, "mean_absolute_difference_in_changes_between_members_as_percent_of_their_mean_size": null}, "r²SCAN against HSE06": {"on_each_member's_sign": {"agree": 0, "disagree": 0, "too_close_to_tell": 2}, "on_each_pair's_order": {"agree": 0, "disagree": 0, "too_close_to_tell": 1}, "mean_difference": -0.02, "mean_absolute_difference_as_percent_of_the_mean_size": 28.6, "mean_absolute_difference_in_changes_between_members_as_percent_of_their_mean_size": null}, "r²SCAN+rVV10 against HSE06": {"on_each_member's_sign": {"agree": 0, "disagree": 0, "too_close_to_tell": 2}, "on_each_pair's_order": {"agree": 0, "disagree": 0, "too_close_to_tell": 1}, "mean_difference": -0.02, "mean_absolute_difference_as_percent_of_the_mean_size": 28.6, "mean_absolute_difference_in_changes_between_members_as_percent_of_their_mean_size": null}, "RPBE against HSE06": {"on_each_member's_sign": {"agree": 0, "disagree": 0, "too_close_to_tell": 2}, "on_each_pair's_order": {"agree": 0, "disagree": 0, "too_close_to_tell": 1}, "mean_difference": -0.07, "mean_absolute_difference_as_percent_of_the_mean_size": 100.0, "mean_absolute_difference_in_changes_between_members_as_percent_of_their_mean_size": null}}}, {"quantity": "the reaction energy, in eV", "methods_and_checks": ["Plane-wave PAW DFT, with waves that fade out about a cutoff of 510 eV and end at 561, the one k-point (¼, ¼, ¼) and 0.01 eV of Gaussian smearing. A learned potential proposed each route, and r²SCAN and HSE06 each relaxed its ends and its elastic band, unless a member's note says otherwise. The other hybrids are single points on HSE06's path, and the other functionals on r²SCAN's. Each member has its own lowest route, so the partner atoms can differ, as well as what the series changes. A route has a start and an end. Each is this route's own local minimum, with the reactants or the products side by side, and their lowest form can lie well under it. A site alone was relaxed once from the clean stack's structure, with no search for lower forms. Against 10 measured activation energies of H₂'s reaction with dangling bonds and of the H's loss, with zero-point terms, HSE06 was 0.35 eV off on average (16% of their size). That missed our marks, but beat predicting no change between like cases. The others' mean misses were: HISS 0.36 eV (17%), r²SCAN 0.39 eV (18%). At the Si and Ge of a channel, its barriers counted from H₂ in the gas were on average 0.33 eV too low (21%), and its energies to free an H atom 0.48 eV too high (18%). Some of the measured barriers count from H₂ dissolved in the oxide, which could move that first error by 0.1 eV (6%) either way. Those are all in Si, SiGe, SiC or SiO₂, and no other material's, passivant's or step's energy was checked."], "members": [{"member": "0%: a dangling bond on Si, backed by three O, with Si", "note": "In r²SCAN another route's start, with the reactants placed otherwise, lies 0.15 eV under this one's, so the barrier from there is that much higher. In r²SCAN another route's end, with the products placed otherwise, lies 0.07 eV under this one's, so the barrier from there is that much higher.", "HSE06": 0.15, "HISS": 0.09, "LC-ωPBE": 0.1, "r²SCAN": 0.18, "r²SCAN+rVV10": 0.17, "RPBE": 0.28}, {"member": "25%: a dangling bond on Si, backed by three O, with Si₀.₇₅Ge₀.₂₅", "note": "In r²SCAN another route's start, with the reactants placed otherwise, lies 0.15 eV under this one's, so the barrier from there is that much higher. In r²SCAN another route's end, with the products placed otherwise, lies 0.07 eV under this one's, so the barrier from there is that much higher.", "HSE06": 0.15, "HISS": 0.09, "LC-ωPBE": 0.1, "r²SCAN": 0.18, "r²SCAN+rVV10": 0.17, "RPBE": 0.28}], "agreement": {"margin": 0.05, "all methods": {"on_each_member's_sign": {"agree": 2, "disagree": 0}, "on_each_pair's_order": {"agree": 0, "disagree": 0, "too_close_to_tell": 1}}, "HISS against HSE06": {"on_each_member's_sign": {"agree": 2, "disagree": 0}, "on_each_pair's_order": {"agree": 0, "disagree": 0, "too_close_to_tell": 1}, "mean_difference": -0.06, "mean_absolute_difference_as_percent_of_the_mean_size": 40.0, "mean_absolute_difference_in_changes_between_members_as_percent_of_their_mean_size": null}, "LC-ωPBE against HSE06": {"on_each_member's_sign": {"agree": 2, "disagree": 0}, "on_each_pair's_order": {"agree": 0, "disagree": 0, "too_close_to_tell": 1}, "mean_difference": -0.05, "mean_absolute_difference_as_percent_of_the_mean_size": 33.3, "mean_absolute_difference_in_changes_between_members_as_percent_of_their_mean_size": null}, "r²SCAN against HSE06": {"on_each_member's_sign": {"agree": 2, "disagree": 0}, "on_each_pair's_order": {"agree": 0, "disagree": 0, "too_close_to_tell": 1}, "mean_difference": 0.03, "mean_absolute_difference_as_percent_of_the_mean_size": 20.0, "mean_absolute_difference_in_changes_between_members_as_percent_of_their_mean_size": null}, "r²SCAN+rVV10 against HSE06": {"on_each_member's_sign": {"agree": 2, "disagree": 0}, "on_each_pair's_order": {"agree": 0, "disagree": 0, "too_close_to_tell": 1}, "mean_difference": 0.02, "mean_absolute_difference_as_percent_of_the_mean_size": 13.3, "mean_absolute_difference_in_changes_between_members_as_percent_of_their_mean_size": null}, "RPBE against HSE06": {"on_each_member's_sign": {"agree": 2, "disagree": 0}, "on_each_pair's_order": {"agree": 0, "disagree": 0, "too_close_to_tell": 1}, "mean_difference": 0.13, "mean_absolute_difference_as_percent_of_the_mean_size": 86.7, "mean_absolute_difference_in_changes_between_members_as_percent_of_their_mean_size": null}}}, {"quantity": "the top's height over the separated reactants, with the site neutral, any molecule in the gas and any carrier at the band edge of the material that each member names, in eV", "methods_and_checks": ["Plane-wave PAW DFT, with waves that fade out about a cutoff of 510 eV and end at 561, the one k-point (¼, ¼, ¼) and 0.01 eV of Gaussian smearing. A learned potential proposed each route, and r²SCAN and HSE06 each relaxed its ends and its elastic band, unless a member's note says otherwise. The other hybrids are single points on HSE06's path, and the other functionals on r²SCAN's. Each member has its own lowest route, so the partner atoms can differ, as well as what the series changes. A route has a start and an end. Each is this route's own local minimum, with the reactants or the products side by side, and their lowest form can lie well under it. A site alone was relaxed once from the clean stack's structure, with no search for lower forms. Against 10 measured activation energies of H₂'s reaction with dangling bonds and of the H's loss, with zero-point terms, HSE06 was 0.35 eV off on average (16% of their size). That missed our marks, but beat predicting no change between like cases. The others' mean misses were: HISS 0.36 eV (17%), r²SCAN 0.39 eV (18%). At the Si and Ge of a channel, its barriers counted from H₂ in the gas were on average 0.33 eV too low (21%), and its energies to free an H atom 0.48 eV too high (18%). Some of the measured barriers count from H₂ dissolved in the oxide, which could move that first error by 0.1 eV (6%) either way. Those are all in Si, SiGe, SiC or SiO₂, and no other material's, passivant's or step's energy was checked."], "members": [{"member": "0%: a dangling bond on Si, backed by three O, with Si", "note": "In r²SCAN another route's start, with the reactants placed otherwise, lies 0.15 eV under this one's, so the barrier from there is that much higher. In r²SCAN another route's end, with the products placed otherwise, lies 0.07 eV under this one's, so the barrier from there is that much higher.", "HSE06": 0.59, "HISS": 0.58, "LC-ωPBE": 0.66, "r²SCAN": 0.53, "r²SCAN+rVV10": 0.44, "RPBE": 0.93}, {"member": "25%: a dangling bond on Si, backed by three O, with Si₀.₇₅Ge₀.₂₅", "note": "In r²SCAN another route's start, with the reactants placed otherwise, lies 0.15 eV under this one's, so the barrier from there is that much higher. In r²SCAN another route's end, with the products placed otherwise, lies 0.07 eV under this one's, so the barrier from there is that much higher.", "HSE06": 0.6, "HISS": 0.58, "LC-ωPBE": 0.65, "r²SCAN": 0.53, "r²SCAN+rVV10": 0.44, "RPBE": 0.93}], "agreement": {"margin": 0.05, "all methods": {"on_each_member's_sign": {"agree": 2, "disagree": 0}, "on_each_pair's_order": {"agree": 0, "disagree": 0, "too_close_to_tell": 1}}, "HISS against HSE06": {"on_each_member's_sign": {"agree": 2, "disagree": 0}, "on_each_pair's_order": {"agree": 0, "disagree": 0, "too_close_to_tell": 1}, "mean_difference": -0.015, "mean_absolute_difference_as_percent_of_the_mean_size": 2.5, "mean_absolute_difference_in_changes_between_members_as_percent_of_their_mean_size": null}, "LC-ωPBE against HSE06": {"on_each_member's_sign": {"agree": 2, "disagree": 0}, "on_each_pair's_order": {"agree": 0, "disagree": 0, "too_close_to_tell": 1}, "mean_difference": 0.06, "mean_absolute_difference_as_percent_of_the_mean_size": 10.1, "mean_absolute_difference_in_changes_between_members_as_percent_of_their_mean_size": null}, "r²SCAN against HSE06": {"on_each_member's_sign": {"agree": 2, "disagree": 0}, "on_each_pair's_order": {"agree": 0, "disagree": 0, "too_close_to_tell": 1}, "mean_difference": -0.065, "mean_absolute_difference_as_percent_of_the_mean_size": 10.9, "mean_absolute_difference_in_changes_between_members_as_percent_of_their_mean_size": null}, "r²SCAN+rVV10 against HSE06": {"on_each_member's_sign": {"agree": 2, "disagree": 0}, "on_each_pair's_order": {"agree": 0, "disagree": 0, "too_close_to_tell": 1}, "mean_difference": -0.155, "mean_absolute_difference_as_percent_of_the_mean_size": 26.1, "mean_absolute_difference_in_changes_between_members_as_percent_of_their_mean_size": null}, "RPBE against HSE06": {"on_each_member's_sign": {"agree": 2, "disagree": 0}, "on_each_pair's_order": {"agree": 0, "disagree": 0, "too_close_to_tell": 1}, "mean_difference": 0.335, "mean_absolute_difference_as_percent_of_the_mean_size": 56.3, "mean_absolute_difference_in_changes_between_members_as_percent_of_their_mean_size": null}}}, {"quantity": "the reaction energy between the separated reactants and products, in eV", "methods_and_checks": ["Plane-wave PAW DFT, with waves that fade out about a cutoff of 510 eV and end at 561, the one k-point (¼, ¼, ¼) and 0.01 eV of Gaussian smearing. A learned potential proposed each route, and r²SCAN and HSE06 each relaxed its ends and its elastic band, unless a member's note says otherwise. The other hybrids are single points on HSE06's path, and the other functionals on r²SCAN's. Each member has its own lowest route, so the partner atoms can differ, as well as what the series changes. A route has a start and an end. Each is this route's own local minimum, with the reactants or the products side by side, and their lowest form can lie well under it. A site alone was relaxed once from the clean stack's structure, with no search for lower forms. Against 10 measured activation energies of H₂'s reaction with dangling bonds and of the H's loss, with zero-point terms, HSE06 was 0.35 eV off on average (16% of their size). That missed our marks, but beat predicting no change between like cases. The others' mean misses were: HISS 0.36 eV (17%), r²SCAN 0.39 eV (18%). At the Si and Ge of a channel, its barriers counted from H₂ in the gas were on average 0.33 eV too low (21%), and its energies to free an H atom 0.48 eV too high (18%). Some of the measured barriers count from H₂ dissolved in the oxide, which could move that first error by 0.1 eV (6%) either way. Those are all in Si, SiGe, SiC or SiO₂, and no other material's, passivant's or step's energy was checked."], "members": [{"member": "0%: a dangling bond on Si, backed by three O, with Si", "note": "In r²SCAN another route's start, with the reactants placed otherwise, lies 0.15 eV under this one's, so the barrier from there is that much higher. In r²SCAN another route's end, with the products placed otherwise, lies 0.07 eV under this one's, so the barrier from there is that much higher.", "HSE06": 0.28, "HISS": 0.2, "LC-ωPBE": 0.25, "r²SCAN": 0.42, "r²SCAN+rVV10": 0.4, "RPBE": 0.53}, {"member": "25%: a dangling bond on Si, backed by three O, with Si₀.₇₅Ge₀.₂₅", "note": "In r²SCAN another route's start, with the reactants placed otherwise, lies 0.15 eV under this one's, so the barrier from there is that much higher. In r²SCAN another route's end, with the products placed otherwise, lies 0.07 eV under this one's, so the barrier from there is that much higher.", "HSE06": 0.28, "HISS": 0.2, "LC-ωPBE": 0.24, "r²SCAN": 0.42, "r²SCAN+rVV10": 0.4, "RPBE": 0.53}], "agreement": {"margin": 0.05, "all methods": {"on_each_member's_sign": {"agree": 2, "disagree": 0}, "on_each_pair's_order": {"agree": 0, "disagree": 0, "too_close_to_tell": 1}}, "HISS against HSE06": {"on_each_member's_sign": {"agree": 2, "disagree": 0}, "on_each_pair's_order": {"agree": 0, "disagree": 0, "too_close_to_tell": 1}, "mean_difference": -0.08, "mean_absolute_difference_as_percent_of_the_mean_size": 28.6, "mean_absolute_difference_in_changes_between_members_as_percent_of_their_mean_size": null}, "LC-ωPBE against HSE06": {"on_each_member's_sign": {"agree": 2, "disagree": 0}, "on_each_pair's_order": {"agree": 0, "disagree": 0, "too_close_to_tell": 1}, "mean_difference": -0.035, "mean_absolute_difference_as_percent_of_the_mean_size": 12.5, "mean_absolute_difference_in_changes_between_members_as_percent_of_their_mean_size": null}, "r²SCAN against HSE06": {"on_each_member's_sign": {"agree": 2, "disagree": 0}, "on_each_pair's_order": {"agree": 0, "disagree": 0, "too_close_to_tell": 1}, "mean_difference": 0.14, "mean_absolute_difference_as_percent_of_the_mean_size": 50.0, "mean_absolute_difference_in_changes_between_members_as_percent_of_their_mean_size": null}, "r²SCAN+rVV10 against HSE06": {"on_each_member's_sign": {"agree": 2, "disagree": 0}, "on_each_pair's_order": {"agree": 0, "disagree": 0, "too_close_to_tell": 1}, "mean_difference": 0.12, "mean_absolute_difference_as_percent_of_the_mean_size": 42.9, "mean_absolute_difference_in_changes_between_members_as_percent_of_their_mean_size": null}, "RPBE against HSE06": {"on_each_member's_sign": {"agree": 2, "disagree": 0}, "on_each_pair's_order": {"agree": 0, "disagree": 0, "too_close_to_tell": 1}, "mean_difference": 0.25, "mean_absolute_difference_as_percent_of_the_mean_size": 89.3, "mean_absolute_difference_in_changes_between_members_as_percent_of_their_mean_size": null}}}]}